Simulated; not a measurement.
{"material": "amorphous Al₆₅Na₃₅ oxide", "family": "silicate glasses and oxynitrides", "design": {"base": "Al", "second": "Na", "second_percent": 35, "third": null, "third_percent": 0, "fourth": null, "fourth_percent": 0, "nitrogen": 0}, "nominal_atomic_percent": {"Al": 30.23, "Na": 16.28, "O": 53.49}, "method": "One cell of this glass, which learned potentials quenched from the melt and DFT then relaxed. One cell's values scatter about the glass's. Springs kept the hot anions from pairing. So fast a quench leaves more disorder than a real glass has, and the composition may really crystallise or unmix. VASP then calculated the cells in r²SCAN+rVV10 at one k-point, without spin. A cell counts as relaxed if no force is over 0.15 eV/Å. A learned potential proposes how the ions follow a strain or a field, and directions in which it slides are pinned. That can leave one cell's modulus a fifth too high. The moduli are Voigt's averages, an upper bound. Neighbours are counted within 1.32 times the cation's usual distance to its three nearest anions, and their means are over the cations. The mean bond length averages each kind of bond's median. The formation energy is from the elements' crystals and molecules, whose runs had their own cutoff and k-meshes, with no correction. The electrons' responses are plain r²SCAN's. The spectrum is of independent electrons on a finer mesh, with the empty bands raised by HSE06's shift. Tauc's line is fitted where α is 30,000 to 200,000 per cm, and no gap is given where it ends well below the cells' lowest transitions. The index is at 633 nm, from ε∞ in a finite field, with that spectrum's dispersion.", "check_against_measurements": {"summary": "Against measurements on dense films and bulk glasses of oxides and oxynitrides, this method's mean error, and its root-mean-square error in a change, were: density 1% low and 5% (45 cases); Young's modulus 18% low and 21% (29 cases); index 1% high and 3% (34 cases); dielectric constant κ 3% low and 37% (76 cases); Tauc gap 13% low and 23% (31 cases, and 1 with no value). Over amorphous materials of all sorts, they were 1% high and 2% for 50 bond lengths, and 1% high and 13% for 53 coordination numbers. No formation energy or thermal conductivity was compared.", "properties": {"density": {"bar": "met", "least_change_taken_as_resolved": "12%"}, "Young's modulus": {"bar": "missed, with an error in a change of 21% (23% among films), against a bar of 11% and 64% for predicting no change", "least_change_taken_as_resolved": "26%"}, "refractive index": {"bar": "missed, with an error in a change of 4.1% among films, against a bar of 3.5% and 19% for predicting no change", "least_change_taken_as_resolved": "7%"}, "dielectric constant κ": {"bar": "missed, with an error in a change of 37% (45% among films), against a bar of 15% and 90% for predicting no change", "least_change_taken_as_resolved": "57%"}, "Tauc gap": {"bar": "missed, with an error in a change of 23%, against a bar of 9% and 39% for predicting no change", "least_change_taken_as_resolved": "26%"}, "mean bond length": {"bar": "missed, with an error in a change of 2.7% among films, against a bar of 2% and 22% for predicting no change", "least_change_taken_as_resolved": "4%"}, "mean coordination number": {"bar": "missed, with an error in a change of 13% (15% among films), against a bar of 10% and 69% for predicting no change", "least_change_taken_as_resolved": "17%"}}}, "atoms_in_the_cell": {"Al": 30, "Na": 16, "O": 53}, "density_g_per_cm3": 2.693, "youngs_modulus_gpa": 89.16, "mean_coordination": 4.457, "mean_bond_length_angstrom": 2.021, "formation_energy_ev_per_atom": -2.938, "static_dielectric_constant": 6.779, "refractive_index": 1.581, "tauc_gap_ev": 5.179, "bulk_modulus_gpa": 68.853, "shear_modulus_gpa": 34.715, "electronic_dielectric_constant": 2.459, "hse06_gap_between_levels_at_gamma_ev": 5.123, "failures": [], "structure_from_the_learned_potential": {"cubic_cell_side_angstrom": 10.77, "positions_angstrom": {"Al": [[10.025, 8.485, 7.765], [8.467, 4.371, 8.226], [8.21, 10.339, 7.295], [7.099, 7.209, 7.501], [0.014, 6.289, 9.86], [2.826, 2.017, 7.505], [3.006, 6.665, 3.671], [8.664, 0.346, 1.444], [5.348, 7.534, 4.834], [8.192, 1.731, 9.627], [1.504, 4.298, 4.135], [0.062, 2.48, 8.06], [0.49, 1.534, 3.135], [6.624, 6.281, 2.008], [6.268, 3.388, 3.906], [0.189, 6.872, 5.007], [3.211, 2.399, 10.403], [4.071, 4.824, 6.132], [0.348, 0.224, 5.971], [8.372, 0.876, 4.384], [3.83, 1.16, 2.432], [4.074, 2.523, 5.106], [0.375, 1.243, 0.075], [5.113, 7.518, 10.329], [2.809, 4.566, 8.635], [2.557, 8.81, 5.708], [2.767, 7.224, 8.418], [4.905, 8.758, 2.179], [10.55, 9.251, 0.046], [9.927, 7.052, 1.969]], "Na": [[2.7, 10.012, 9.322], [4.975, 9.292, 7.375], [5.456, 10.717, 4.68], [5.747, 0.232, 0.267], [0.267, 5.208, 7.29], [5.664, 4.965, 9.056], [5.932, 2.199, 7.479], [8.111, 8.566, 4.147], [9.481, 3.705, 4.945], [2.093, 7.133, 0.844], [7.742, 8.227, 10.387], [4.106, 4.674, 1.538], [1.71, 9.475, 2.915], [6.215, 3.154, 0.71], [1.095, 4.153, 1.35], [8.788, 4.628, 0.475]], "O": [[4.827, 2.206, 3.553], [4.63, 10.401, 2.586], [8.244, 6.708, 1.501], [7.39, 5.505, 7.502], [5.626, 8.824, 0.584], [4.246, 8.85, 5.194], [6.391, 4.631, 2.675], [9.526, 3.325, 7.26], [1.594, 2.409, 0.242], [1.518, 3.43, 8.269], [2.575, 8.634, 7.452], [8.24, 8.589, 7.868], [10.014, 1.837, 9.543], [2.833, 3.762, 5.16], [3.564, 5.909, 7.532], [3.418, 1.329, 9.02], [3.457, 7.796, 2.434], [10.298, 1.112, 1.67], [10.205, 0.975, 4.589], [1.088, 1.389, 7.06], [8.079, 10.642, 2.993], [3.875, 1.232, 6.213], [10.752, 5.93, 0.803], [0.937, 10.447, 10.416], [10.511, 8.041, 9.447], [5.957, 7.536, 8.799], [0.444, 5.167, 5.164], [3.903, 3.548, 7.5], [2.16, 1.049, 2.946], [6.025, 7.634, 3.145], [1.592, 6.021, 9.08], [7.628, 10.746, 5.713], [7.694, 1.5, 0.53], [6.631, 7.711, 5.92], [9.579, 5.308, 9.177], [5.422, 3.735, 5.455], [3.443, 7.776, 9.919], [4.283, 6.121, 4.827], [7.495, 3.35, 9.315], [1.859, 7.464, 4.731], [5.627, 6.12, 0.531], [8.966, 9.918, 0.217], [10.546, 7.367, 6.616], [2.329, 5.27, 2.895], [4.293, 1.918, 0.921], [7.489, 0.619, 8.47], [7.706, 2.482, 4.206], [3.615, 4.125, 10.131], [10.015, 10.19, 7.152], [1.467, 10.012, 5.181], [0.182, 8.413, 1.497], [0.437, 3.237, 3.31], [9.884, 7.162, 3.699]]}}, "structure_relaxed_by_dft": {"cubic_cell_side_angstrom": 10.769, "positions_angstrom": {"Al": [[10.021, 8.486, 7.769], [8.467, 4.365, 8.217], [8.206, 10.336, 7.296], [7.102, 7.204, 7.501], [0.012, 6.285, 9.856], [2.827, 2.016, 7.511], [3.003, 6.666, 3.664], [8.667, 0.344, 1.447], [5.345, 7.537, 4.826], [8.194, 1.733, 9.632], [1.495, 4.298, 4.128], [0.065, 2.481, 8.065], [0.489, 1.53, 3.139], [6.624, 6.276, 2.009], [6.264, 3.381, 3.912], [0.187, 6.878, 5.009], [3.216, 2.411, 10.413], [4.071, 4.831, 6.127], [0.347, 0.226, 5.975], [8.37, 0.869, 4.387], [3.832, 1.168, 2.437], [4.069, 2.525, 5.114], [0.382, 1.244, 0.08], [5.11, 7.508, 10.329], [2.807, 4.571, 8.629], [2.556, 8.816, 5.695], [2.761, 7.229, 8.412], [4.908, 8.753, 2.169], [10.559, 9.25, 0.046], [9.925, 7.058, 1.97]], "Na": [[2.715, 10.017, 9.315], [4.975, 9.24, 7.354], [5.445, 10.728, 4.674], [5.752, 0.238, 0.321], [0.265, 5.205, 7.282], [5.666, 4.962, 9.05], [5.905, 2.194, 7.509], [8.11, 8.577, 4.165], [9.491, 3.682, 4.952], [2.089, 7.106, 0.848], [7.74, 8.235, 10.379], [4.115, 4.659, 1.548], [1.718, 9.473, 2.906], [6.225, 3.173, 0.705], [1.081, 4.153, 1.352], [8.795, 4.632, 0.467]], "O": [[4.833, 2.191, 3.567], [4.626, 10.402, 2.559], [8.242, 6.707, 1.497], [7.402, 5.504, 7.488], [5.635, 8.816, 0.578], [4.238, 8.853, 5.168], [6.383, 4.628, 2.68], [9.528, 3.315, 7.256], [1.596, 2.414, 0.244], [1.516, 3.439, 8.257], [2.591, 8.641, 7.44], [8.236, 8.586, 7.874], [10.017, 1.841, 9.551], [2.827, 3.765, 5.155], [3.553, 5.913, 7.522], [3.427, 1.343, 9.032], [3.46, 7.792, 2.424], [10.303, 1.107, 1.673], [10.203, 0.982, 4.595], [1.093, 1.381, 7.073], [8.082, 10.634, 2.995], [3.872, 1.232, 6.223], [10.746, 5.932, 0.801], [0.945, 10.448, 10.413], [10.506, 8.038, 9.448], [5.955, 7.51, 8.799], [0.438, 5.172, 5.157], [3.903, 3.553, 7.494], [2.163, 1.054, 2.95], [6.026, 7.633, 3.142], [1.589, 6.024, 9.073], [7.626, 10.734, 5.71], [7.698, 1.504, 0.536], [6.61, 7.73, 5.934], [9.587, 5.295, 9.167], [5.416, 3.739, 5.452], [3.442, 7.776, 9.914], [4.277, 6.125, 4.825], [7.493, 3.351, 9.315], [1.857, 7.466, 4.725], [5.625, 6.111, 0.537], [8.974, 9.92, 0.216], [10.545, 7.366, 6.621], [2.322, 5.271, 2.888], [4.3, 1.946, 0.937], [7.497, 0.627, 8.468], [7.705, 2.475, 4.208], [3.614, 4.135, 10.129], [10.012, 10.186, 7.148], [1.457, 10.011, 5.171], [0.198, 8.409, 1.494], [0.427, 3.234, 3.307], [9.879, 7.177, 3.702]]}}, "run_times": ["melt and quench on the learned potential PET-MAD-S 1.6 (with VASP's single points, to correct its pressure), 6 runs (99 to 103 atoms): 2,953 to 6,642 s each on 4 vCPUs (AMD EPYC, Intel Xeon).", "r²SCAN+rVV10 relaxation in VASP, 6 runs (99 to 103 atoms): 349 to 811 s each on 16 vCPUs (AMD EPYC, Intel Xeon).", "r²SCAN response to a field in VASP, 4 runs (99 atoms): 494 to 1,934 s each on 16 vCPUs (AMD EPYC, Intel Xeon).", "r²SCAN+rVV10 force constants in VASP, 4 runs (99 atoms): 808 to 1,198 s each on 16 vCPUs (AMD EPYC, Intel Xeon).", "r²SCAN+rVV10 elastic constants in VASP, 6 runs (99 to 103 atoms): 1,316 to 1,659 s each on 16 vCPUs (AMD EPYC, Intel Xeon).", "HSE06 levels in VASP, 4 runs (99 atoms): 97 to 137 s each on 16 vCPUs (AMD EPYC, Intel Xeon).", "r²SCAN optical spectrum in VASP, 4 runs (99 atoms): 401 to 613 s each on 16 vCPUs (AMD EPYC, Intel Xeon)."]}